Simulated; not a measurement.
{"formula": "Ba3Bi2TeO9", "space_group": "P-3c1", "property": "relaxed structure and ground state", "method": {"name": "optB88-vdW", "program": "VASP 6.6.1", "in_general": "The crystal is relaxed with density functional theory in VASP, a plane-wave PAW code, using optB88-vdW, a nonlocal van der Waals functional, with spin. DFT starts from a learned potential's guess (PET-MAD or PET-OMat) where that lies near the starting structure, and from the starting structure too where the guess goes far. A few collinear magnetic orders are tried wherever a moment survives, and the relaxation keeps the starting symmetry unless such an order lowers it. All this is at 0 K, for perfectly ordered crystals, without zero-point energy, spin–orbit coupling or a Hubbard U. VASP gives the energies, forces and stresses, and our own optimiser moves the atoms and the cell, with the stress corrected for the finite cutoff.", "caveats": ["Spin–orbit coupling, which is left out, may narrow this gap. In our tests on 266 insulators with bismuth, pooled over methods from PBE and r²SCAN to hybrids and G₀W₀, it took 0.45 eV off the gap in the median, and up to 1.7."]}, "structure": {"cell": {"a": 6.245, "c": 14.853}, "sites": [["Ba", "2a", 0, 0, 0.25], ["Ba", "4d", "1/3", "2/3", 0.0831], ["Bi", "4d", "1/3", "2/3", 0.3333], ["Te", "2b", 0, 0, 0], ["O", "6f", 0.4391, 0, 0.25], ["O", "12g", 0.0722, 0.2874, 0.924]], "relaxed_in": "optB88-vdW", "starting_structure": "a measured one from the Crystallography Open Database", "before_relaxation": {"space_group": "P-3c1", "cell": {"a": 6.183, "c": 14.864}, "sites": [["Ba", "2a", 0, 0, 0.25], ["Ba", "4d", "1/3", "2/3", 0.081], ["Bi", "4d", "1/3", "2/3", 0.3314], ["Te", "2b", 0, 0, 0], ["O", "6f", 0.4543, 0, 0.25], ["O", "12g", 0.0866, 0.2882, 0.926]]}}, "values": {"volume_Å3_per_atom": 16.72, "density_g_per_cm3": 7.29, "formation_energy_eV_per_atom": -2.152, "band_gap_eV": 2.13, "least_direct_gap_eV": 2.17, "magnetic_order": "none"}, "measured": ["Measured at an unlisted temperature: a = 6.183 Å and c = 14.864 Å (Park and Woodward, International Journal of Inorganic Materials 2, 153, 2000; COD 1521722). The relaxed volume is 1.9% larger. In the measured cell, the relaxed fractional coordinates put every atom within 0.10 Å of its measured place."], "notes_on_the_results": {"notes": ["Relaxed Ba₃Bi₂TeO₉: space group P-3c1, 30 atoms in the primitive cell, 16.72 Å³ per atom, 7.29 g/cm³", "Neighbours: Ba1 has 9 O (3 at 2.74 and 6 at 3.05 Å) [3 more O at 3.50 Å]. Ba2 has 9 O (3 at 2.69, 3 at 3.09 and 3 at 3.16 Å) [3 more O at 3.58 Å]. Bi has 6 O (3 at 2.22 and 3 at 2.49 Å). Te has 6 O at 1.97 Å [TeO₆ octahedron]. O1 has 2 Bi at 2.22 Å (160° apart) and 3 Ba (1 at 2.74 and 2 at 3.09 Å). O2 has 1 Te at 1.97 Å, 1 Bi at 2.49 Å and 3 Ba (1 at 2.69, 1 at 3.05 and 1 at 3.16 Å). The shortest Ba–Bi distance is 3.71 Å.", "Formation energy: −2.152 eV per atom, from bcc Ba (space group Im-3m), rhombohedral Bi (space group R-3m), trigonal Te (space group P3_121) and O₂ molecules.", "Magnetism: no moments survive from a start with parallel spins.", "Band gap (optB88-vdW): 2.13 eV, indirect, from a point near k = (0.01, 0.24, 0.11) to a point near k = (0, 0.35, 0.3). At their nearest, the two edges' k-points lie 0.14 Å⁻¹ apart. The least direct gap is 2.17 eV, at a point near k = (0.01, 0.31, 0.29). Spin–orbit coupling, which is left out, may narrow this gap. In our tests on 266 insulators with bismuth, pooled over methods from PBE and r²SCAN to hybrids and G₀W₀, it took 0.45 eV off the gap in the median, and up to 1.7. Here k is in the reciprocal axes of the conventional cell."]}, "run_times": {"this_calculation": ["VASP, optB88-vdW single point, 2 runs (30 atoms): 2.1 min (9 k-points, spin-polarised, light settings) and 3.0 min (50 k-points) on 32 vCPUs (AMD EPYC).", "The learned potential PET-OMat, finite-difference Hessian to precondition DFT's relaxation (30 atoms): 15 s on 4 vCPUs (AMD EPYC).", "VASP, optB88-vdW relaxation (30 atoms, 9 k-points, 3 steps): 3.0 min on 32 vCPUs (AMD EPYC).", "VASP, optB88-vdW single point with band energies (30 atoms, 36 k-points, bands at 157 k-points): 23 min on 32 vCPUs (AMD EPYC).", "Together these used 16 vCPU-hours."]}}